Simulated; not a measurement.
{"formula": "V4MoAl", "space_group": "P4/mmm", "property": "orbital make-up of the electronic states", "method": {"name": "r²SCAN, with Löwdin's projections of the states", "program": "our DFT code", "known_error": "In our tests on 61 crystals, our DFT code and VASP agreed within 0.05 eV on a centre and 1 point on a share nine times in ten, but another choice of orbitals often changes a share by 10 to 60% of itself, and typically moves a centre by 0.1 eV, or by 0.3 for an early metal's d and 0.7 for a metal's p."}, "notes": ["Our DFT code projects the states on free atoms' orbitals, made orthogonal by Löwdin's method, and our own script averages over energy, so counts and shares are approximate.", "A shell's centre is the mean energy of the middle 80% of its filled states, over all its element's atoms, and its marks are the means around their 10% and 90% points. Its count includes its share of the bonds, so a formally empty shell has one too.", "Energies are from the Fermi level, and states are counted down to −17 eV. A shell may have gaps between its marks, so its centre is a mean and needn't be a level. Weight in a distant band can pull a mark far out, and the centre too.", "Densities of states are of both spins, and are converged to about 5%, except beside narrow peaks and in dips. Those at the Fermi level are averaged over about 0.1 eV, so beside a steep edge they take in its tail.", "The rest of the states lies in shells that aren't named, such as most elements' outer s, or in no orbital, as between the atoms. Most metals' empty p shells aren't projected on, so their neighbours' counts and shares take in part of that weight.", "The remaining notes are on the crystal's structure and ground state.", "r²SCAN can give a metal moments that are too large, or that the real one lacks, and can choose the wrong order.", "r²SCAN's large moments on V made several metals' volumes over 5% too large in our tests."], "structure": {"cell": {"a": 3.07, "c": 9.075}, "sites": [["V", "2g", 0, 0, 0.323], ["V", "2h", 0.5, 0.5, 0.1676], ["Mo", "1a", 0, 0, 0], ["Al", "1d", 0.5, 0.5, 0.5]], "relaxed_in": "r²SCAN", "starting_structure": "a calculated one from the Open Quantum Materials Database"}, "values": {"filled_shells": {"V 3d": {"electrons_per_atom": 3.9, "centre_eV": -1.68, "lower_mark_eV": -3.4, "upper_mark_eV": -0.5}, "Mo 4d": {"electrons_per_atom": 5.4, "centre_eV": -2.26, "lower_mark_eV": -3.7, "upper_mark_eV": -0.7}, "Al 3p": {"electrons_per_atom": 2.5, "centre_eV": -3.0, "lower_mark_eV": -6.2, "upper_mark_eV": -0.8}}, "states_at_the_fermi_level_per_eV_per_atom": 0.5, "mean_states_per_eV_per_atom_in_ranges_from_the_fermi_level": {"−1.5 to 0 eV": 1.22, "−0.3 to 0 eV": 0.69, "0 to 0.3 eV": 0.43, "0 to 1.5 eV": 0.79}, "shares_at_the_fermi_level_percent": {"V 3d": 66, "Mo 4d": 9, "Al 3p": 7, "the rest": 18}, "states_at_the_fermi_level_per_eV_per_atom_of_its_element": {"V 3d": 0.5, "Mo 4d": 0.28, "Al 3p": 0.2}}, "ground_state": {"method": "r²SCAN", "program": "our DFT code", "energy_above_hull_meV_per_atom": 54, "magnetic_order": "antiferromagnetic"}, "notes_on_the_results": {"notes": ["Within 1.5 eV of the Fermi level the density of states, per eV and atom and averaged over about 0.1 eV, is highest (1.93) at −1.25 eV. It stays above half of that from −2.33 to −0.48 eV, which reaches beyond those 1.5 eV. Within 1.5 eV of the Fermi level it is lowest (0.42) at +0.15 eV."]}, "run_times": {"this_property": ["Our DFT code, r²SCAN single point with density of states (12 atoms, 256 k-points, 1,800-point k-mesh for the density of states, spin-polarised): 26 s on 16 vCPUs (AMD EPYC)."]}}